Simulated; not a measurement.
{"formula": "C16H12N2O6Zn", "space_group": "P-1", "property": "effective masses", "method": {"name": "r²SCAN+rVV10 without spin–orbit coupling or phonons, as the bare bands' conductivity masses, averaged over each edge's carriers at 300 K", "program": "The DFT code and BoltzTraP2 26.3.1"}, "notes": ["A carrier's mass is the harmonic mean over directions.", "The distance to the next band is the least at one k-point, among the states within 0.1 eV of the edge.", "A density-of-states mass gives the effective density of states at 300 K, and can lie under the conductivity mass where a band isn't parabolic.", "Values are capped at 50 mₑ. A heavier mass is only rough, and the interpolation's noise can make it far too light.", "Coordinates of k are in the reciprocal axes of the conventional cell.", "The remaining notes are on the crystal's structure and ground state.", "The gap in r²SCAN+rVV10 is typically 20 to 30% too narrow, by our tests."], "caution": "Some of these results are doubtful; see the notes after them.", "values": {"electron_mass_mₑ": 3.9, "electron_masses_by_direction_mₑ": {"at 12° from a": 1.9, "at 18° from the normal to the ac plane": 4.3, "normal to the ab plane": "over 50"}, "electron_density_of_states_mass_mₑ": 3.9, "effective_density_of_conduction_states_at_300_K_per_cm3": 2e+20, "conduction_bottom_at": "Γ", "distance_to_the_next_conduction_band_eV": 0.06, "hole_mass_mₑ": 28, "hole_masses_by_direction_mₑ": {"at 15° from [110]": 20, "at 18° from [1−10]": 26, "at 19° from the normal to the ab plane": "over 50"}, "hole_density_of_states_mass_mₑ": 8.4, "effective_density_of_valence_states_at_300_K_per_cm3": 6.2e+20, "valence_top_at": "zone-boundary point k = (0, 0, 0.5)", "distance_to_the_next_valence_band_eV": 0.07}, "structure": {"cell": {"a": 7.927, "b": 7.726, "c": 13.047, "alpha": 101.8, "beta": 102.77, "gamma": 97.38}, "sites": [["N", "2i", 0.0452, 0.4791, 0.2783], ["N", "2i", 0.2153, 0.2881, 0.153], ["H", "2i", -0.0385, 0.3789, 0.5723], ["H", "2i", 0.0231, 0.1136, 0.8432], ["H", "2i", 0.2546, 0.767, 0.1364], ["H", "2i", 0.264, 0.3201, 0.6356], ["H", "2i", 0.2679, 0.9717, 0.7323], ["H", "2i", 0.32, 0.0706, 0.9316], ["H", "2i", 0.4192, 0.6131, 0.0181], ["H", "2i", 0.4247, 0.4392, 0.8286], ["H", "2i", 0.4322, 0.1783, 0.1328], ["H", "2i", 0.4502, 0.084, 0.7334], ["H", "2i", 0.4295, 0.6615, 0.5755], ["H", "2i", 0.4473, 0.7965, 0.6891], ["Zn", "2i", 0.2819, 0.3841, 0.3213], ["C", "2i", -0.0225, 0.2542, 0.9933], ["C", "2i", 0.0187, 0.0386, 0.4671], ["C", "2i", 0.0379, 0.5853, 0.827], ["C", "2i", 0.0346, 0.4279, 0.6565], ["C", "2i", 0.0642, 0.1315, 0.3878], ["C", "2i", 0.055, 0.3165, 0.1055], ["C", "2i", 0.0765, 0.1646, 0.9298], ["C", "2i", 0.196, 0.7177, 0.0501], ["C", "2i", 0.2091, 0.5593, 0.8715], ["C", "2i", 0.204, 0.3944, 0.6928], ["C", "2i", 0.2864, 0.6308, 0.9847], ["C", "2i", 0.2412, 0.1394, 0.979], ["C", "2i", 0.2917, 0.4611, 0.8002], ["C", "2i", 0.3056, 0.2015, 0.0914], ["C", "2i", 0.426, 0.7497, 0.3957], ["C", "2i", 0.4793, 0.9263, 0.4696], ["O", "2i", 0.035, 0.9083, 0.7053], ["O", "2i", 0.2054, 0.2476, 0.4224], ["O", "2i", 0.3798, 0.6204, 0.4364], ["O", "2i", 0.3959, 0.9818, 0.7561], ["O", "2i", 0.4264, 0.7335, 0.2987], ["O", "2i", 0.4738, 0.6795, 0.6543]], "relaxed_in": "r²SCAN+rVV10", "starting_structure": "a measured one from the Crystallography Open Database"}, "ground_state": {"method": "r²SCAN+rVV10", "program": "dft", "energy_above_hull_meV_per_atom": 225, "magnetic_order": "none"}, "notes_on_the_results": {"notes": ["The conduction band comes within 0.02 eV of its bottom at the zone-boundary point k = (0, 0, 0.5) too.", "Electrons, whose edge lies at Γ: 1.89 mₑ at 12° from a, 4.26 at 18° from the normal to the ac plane and 130 normal to the ab plane, with a harmonic mean of 3.89. Their band comes within 0.02 eV of that edge at the zone-boundary point k = (0, 0, 0.5), where the gap counts as direct. Their density-of-states mass, with all bands and valleys, is 3.94 mₑ. At the edge's own wavevector, the next band lies 0.22 eV higher. Among the states within 0.1 eV of the edge, that vertical distance falls to about 0.06 eV.", "Holes, whose edge lies at the zone-boundary point k = (0, 0, 0.5): 19.5 mₑ at 15° from [110], 25.9 at 18° from [1−10] and 54 at 19° from the normal to the ab plane, with a harmonic mean of 27.6. Their density-of-states mass, with all bands and valleys, is 8.44 mₑ. At the edge's own wavevector, the next band lies 0.28 eV lower. Among the states within 0.1 eV of the edge, that vertical distance falls to about 0.07 eV.", "HSE06 puts the valence top at zone-boundary point k = (0, 0.5, −0.5), so the holes' masses may differ from these."], "on_the_method": {"known_error": "We have no test on bands as narrow as its electrons' and holes', whose masses depend strongly on the functional, and whose real carriers often hop as small polarons."}}, "run_times": {"this_property": ["r²SCAN+rVV10 single point with band energies, 4 runs (74 atoms, 18 k-points): from 27 s (bands at 46 k-points) to 95 s (bands at 320 k-points) on 16 vCPUs (AMD EPYC), summing to 4.0 min.", "BoltzTraP2, band interpolation and Boltzmann transport (74 atoms, 11 bands, 270 irreducible k-points): 3 s on 4 vCPUs (AMD EPYC).", "Together these used 65 vCPU-minutes."]}}